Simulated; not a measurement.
{"formula": "La2Y3Pd2", "space_group": "C2/m", "property": "magnetic ordering temperature, exchange couplings and magnons", "method": {"name": "r²SCAN linear response, with a classical Monte Carlo", "program": "The DFT code and UppASD 6.0.2"}, "notes": ["The spins are turned slightly, with all the electrons free to relax, and the energy is mapped on E = −Σ J e·e over pairs of unit vectors, so a positive J favours parallel spins.", "The response is on a k-mesh of 525 points, with 82 empty bands and a smearing of 0.1 eV.", "The model leaves out anisotropy, which can hold a collinear order against a small gain.", "The Curie–Weiss temperature is much rougher than an ordering temperature, and can have the wrong sign where couplings compete.", "A coupling's neighbours are the number of such pairs that an atom of its first site has, on average.", "An element's sites are numbered as they come in the structure.", "The remaining notes are on the crystal's structure and ground state.", "r²SCAN can give a metal moments that are too large, or that the real one lacks, and can choose the wrong order."], "caution": "Some of these results are doubtful; see the notes after them.", "structure": {"cell": {"a": 12.805, "b": 3.789, "c": 9.329, "beta": 117.73}, "sites": [["La", "4i", 0.3384, 0, 0.1875], ["Y", "2a", 0, 0, 0], ["Y", "4i", 0.1161, 0, 0.4376], ["Pd", "4i", 0.3358, 0, 0.76]], "relaxed_in": "r²SCAN", "starting_structure": "a calculated one from the Alexandria database"}, "values": {"curie_temperature_K": null, "mean_field_temperature_K": null, "curie_weiss_temperature_K": 86, "model_keeps_the_order": false, "magnon_bandwidth_meV": null, "mean_spins_with_what_they_induce_μB": {"Y2": 0.25}, "chief_couplings": [{"pair": "Y2–Y2", "distance_Å": 3.6, "neighbours": 2, "J_meV": -0.46}, {"pair": "Y2–Y2", "distance_Å": 3.66, "neighbours": 1, "J_meV": 7.71}, {"pair": "Y2–Y2", "distance_Å": 3.79, "neighbours": 2, "J_meV": 3.2}, {"pair": "Y2–Y2", "distance_Å": 5.27, "neighbours": 2, "J_meV": 1.45}, {"pair": "Y2–Y2", "distance_Å": 6.46, "neighbours": 2, "J_meV": -0.58}, {"pair": "Y2–Y2", "distance_Å": 7.58, "neighbours": 2, "J_meV": 1.26}, {"pair": "Y2–Y2", "distance_Å": 8.42, "neighbours": 2, "J_meV": 1.08}, {"pair": "Y2–Y2", "distance_Å": 8.72, "neighbours": 4, "J_meV": 0.49}]}, "ground_state": {"method": "r²SCAN", "program": "dft", "energy_above_hull_meV_per_atom": 17, "magnetic_order": "ferromagnetic"}, "notes_on_the_results": {"notes": ["No d or f shell in it has a moment of over 0.25 μB, so the model takes the atoms with the largest moments for its spins. Such moments needn't act as rigid spins, so its temperatures may be far off.", "In this calculation it is a metal.", "All of one atom's couplings add up to: Y2 +22.3 meV. The model fades them out between 7 and 14 Å, and each sum is of the faded ones, though the chief couplings are given whole.", "Cooled in UppASD, the model ends in another collinear order, 4.2 meV per spin below this order. That gain is 27.4% of the cooled state's energy. In that state the Y2–Y2 pairs at 6.46 Å that are parallel in this order have a mean cosine of −1.00, and the Y2–Y2 pairs at 8.56 Å that are parallel in this order have a mean cosine of −1.00.", "In a classical Monte Carlo (UppASD) the cooled state orders at 93 K, against 119 K in mean field. Since that state isn't the collinear order that was calculated, neither of its temperatures is given as a value. Couplings from small turns may not hold so far from the calculated order, so they suggest only that turning some spins would lower it. Moments this small change their size as they turn, which the model leaves out, so the temperatures may be wrong by a factor of two or more."]}, "run_times": {"this_property": ["r²SCAN single point (7 atoms, 108 k-points, spin-polarised, light settings): 17 s on 4 vCPUs (AMD EPYC).", "r²SCAN single point with exchange couplings (7 atoms, 525 k-points, spin-polarised): 34 min on 16 vCPUs (AMD EPYC).", "UppASD, classical Heisenberg Monte Carlo temperature scan with the model's ground state (2 spins and 116 couplings per cell, supercells of some thousands of spins): 49 s on 16 vCPUs (AMD EPYC).", "Together these used 9.3 vCPU-hours."]}}